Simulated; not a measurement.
{"material": "amorphous InGaZnO₄", "defect": "Sr in place of In", "method": "These results are calculated by density functional theory, in the hybrid HSE06 unless a key names another functional. The film is modelled by 6 periodic cells, with no surface, which were chosen from 8 for a low energy and a wide gap. First the learned potential PET-MAD-S 1.6 quenched them from the melt at about 60 K/ps, with springs to keep hot anions from pairing. r²SCAN then aged each by keeping whichever of over 100 local disturbances lowered it, and r²SCAN+rVV10 relaxed it to zero stress. Plain r²SCAN then relaxed its atoms once more. Each site is a random In atom of a cell. The film only relaxes about the defect, and isn't melted or annealed with it, so an impurity that was there during growth may be bonded otherwise. Our plane-wave PAW DFT code relaxed each charge at fixed volume and spin, first in r²SCAN (500 eV) from distorted starts and from the neighbouring charges' structures, and then in HSE06 (450 eV) from the best of those, at the k-point (¼, ¼, ¼), with Γ too for the band edges. Spin–orbit coupling and zero-point motion are left out. Charged cells have Kumagai and Oba's correction, and vertical levels that of Gake et al., both in our own code, with the film's dielectric constants from perturbation theory in r²SCAN, at Γ in one to three of its cells.", "known_error": "In our tests, mostly on vacancies, H and main-group guests in oxides and nitrides, a site's thermodynamic level in HSE06 moved by 0.05 eV in VASP at the same structures (root mean square), by 0.2 in a cell four times as large, and by 0.2 with 60% more starts, which moved a mean of six sites by 0.1. Most hardly moved, and a few by 1 eV or more. Those starts moved HSE06's vertical levels by 0.4 eV, and formation energies in both HSE06 and r²SCAN by 0.2, apart from two sites in Si₃N₄. Where we compared them, HSE06's gaps of such cells lay from about 1.5 eV under measured ones (SiO₂ and AlN) to about 1 over (Nb₂O₅), so whether a level near an edge is in a real film's gap isn't settled.", "check_against_measurements": "In HSE06, eleven vertical levels in amorphous oxides were 0.9 eV from measured absorption, photoemission and detrapping energies (root mean square), which misses our bar of 0.6, though an absorption also has the attraction that these leave out. The error in a change was 1.2 eV, against 2.1 for predicting none. HSE06's thermodynamic levels in two silicate glasses failed against redox potentials in melts: under 80% of pairs were in order, and changes were worse than predicting none. A melt compensates each charge and these cells don't, and the errors follow the defect's charge, by about 1 eV for each unit.", "definitions": "A level is the Fermi level at which two relaxed charges are equal in energy, whatever barrier lies between them. A vertical level keeps the atoms of its first charge, and has no attraction between electron and hole. Each method's edges are its own highest filled and lowest empty levels of the same cell with nothing added. They can be tail states, and they and the film's own traps can lie on the miscoordinated atoms that a fast quench leaves. U is the level at which a charge gains an electron less that at which it loses one. It is given only at sites where every carrier is on or beside the defect, and the spin on the Sr changes in both steps with no bond between anions made or broken, so its mean needn't be the difference of the mean levels. A carrier counts as spread if under about half of it lies in a sphere of 15 atoms' volume. So small a cell can't hold a shallow, hydrogen-like state. A state with no unpaired electron is spin-restricted. Each method has its own state of each charge, which is the lowest that it found, except that one with a spread carrier has to be 0.7 eV lower to count, and one with a carrier trapped elsewhere 0.5 eV. Charges that weren't tried can be lower, as the film itself can trap further carriers. A bond is any contact within 0.45 Å of the covalent radii's sum that no third atom bridges at over 80°. Formation energies have the Fermi level at the method's own valence edge, and exchange atoms with fcc Sr and tetragonal In. They leave out what the glass itself gained, where undoing the defect shows a gain. If the Sr held all the change, its formal valence would be the charge plus 3.", "charges_tried": ["0", "−1"], "sites": 6, "levels": [{"charges": "0/−1", "above_valence_edge_in_hse06_ev": {"mean": 0.82, "standard_deviation": 0.27, "sites": 6}, "below_conduction_edge_in_hse06_ev": {"mean": 1.87, "standard_deviation": 0.29, "sites": 6}, "above_valence_edge_by_site_in_hse06_ev": [1.16, 0.68, 0.43, 0.97, 1.0, 0.67], "above_valence_edge_where_all_carriers_are_on_or_beside_the_defect_in_hse06_ev": {"mean": 0.78, "standard_deviation": 0.29, "sites": 5}, "above_valence_edge_in_r2scan_ev": {"mean": 0.31, "standard_deviation": 0.11, "sites": 6}, "notes_on_hse06": ["At 5 of the 6 sites the spin changes on the atoms beside the Sr, and hardly on the Sr itself.", "At 1 of the 6 sites a carrier lies mainly on the film's atoms beyond the defect's first neighbours at charge 0, in a trap that the film has anyway or that the defect made."]}], "vertical_levels": [{"from_charge": "0", "to_charge": "−1", "above_valence_edge_in_hse06_ev": {"mean": 2.35, "standard_deviation": 0.3, "sites": 5}, "below_conduction_edge_in_hse06_ev": {"mean": 0.38, "standard_deviation": 0.25, "sites": 5}, "above_valence_edge_by_site_in_hse06_ev": [2.54, 2.07, 2.08, 2.76, null, 2.28], "notes_on_hse06": ["At 1 of the 6 sites there is no value, as a carrier lay away from the defect, the orbital nearest the gap wasn't the defect's, the changed state wasn't found on it, or a calculation failed. The mean leaves such sites out."]}, {"from_charge": "−1", "to_charge": "0", "above_valence_edge_in_hse06_ev": {"mean": 0.18, "sites": 1}, "below_conduction_edge_in_hse06_ev": {"mean": 2.59, "sites": 1}, "above_valence_edge_by_site_in_hse06_ev": [0.18, null, null, null, null, null], "notes_on_hse06": ["At 5 of the 6 sites there is no value, as a carrier lay away from the defect, the orbital nearest the gap wasn't the defect's, the changed state wasn't found on it, or a calculation failed. The mean leaves such sites out."]}], "states_in_hse06": [{"charge": "0", "sites_by_where_its_carriers_lie": {"on or beside the defect": 5, "some trapped elsewhere in the film": 1}, "sites_where_it_is_the_lowest_of_the_charges_tried_somewhere_in_the_gap": 6, "sites_by_unpaired_electrons": {"1": 6}, "sites_by_element_with_most_spin": {"O": 6}, "the_guests_spin_and_bonds_are_of": "the 5 of these sites with no carrier elsewhere", "spin_on_the_added_Sr_where_the_state_has_unpaired_electrons": {"mean": 0.0, "standard_deviation": 0.0, "sites": 5}, "bonds_of_the_added_Sr": {"O": {"mean_number": 7.0, "mean_length_angstrom": 2.56}}, "formation_energy_in_r2scan_ev": {"mean": -0.87, "standard_deviation": 0.41, "sites": 6}}, {"charge": "−1", "sites_where_it_is_the_lowest_of_the_charges_tried_somewhere_in_the_gap": 6, "sites_by_unpaired_electrons": {"0": 6}, "bonds_of_the_added_Sr": {"O": {"mean_number": 6.5, "mean_length_angstrom": 2.52}}, "formation_energy_in_r2scan_ev": {"mean": -0.56, "standard_deviation": 0.43, "sites": 6}}], "film": {"cells": 6, "atoms_in_a_cell": {"Ga": 15, "In": 15, "O": 60, "Zn": 15}, "atoms_of_all_its_cells_by_number_of_bonds_in_r2scan": {"Ga": {"4": 48, "5": 37, "6": 5}, "In": {"5": 43, "6": 47}, "O": {"2": 1, "3": 147, "4": 210, "5": 2}, "Zn": {"3": 1, "4": 60, "5": 28, "6": 1}}, "density_in_r2scan_rvv10_g_per_cm3": 6.09, "static_dielectric_constant_in_r2scan": 12.78, "electronic_dielectric_constant_in_r2scan": 4.14, "gap_in_hse06_ev": 2.69, "gap_in_r2scan_ev": 1.5, "cells_found_to_trap_one_hole_stably_with_nothing_added_in_hse06": "6 of 6", "level_of_that_hole_above_valence_edge_in_hse06_ev": {"mean": 0.62, "standard_deviation": 0.11, "sites": 6}, "cells_found_to_trap_one_electron_stably_with_nothing_added_in_hse06": "0 of 6"}, "run_times": ["a batch of r²SCAN relaxations in our DFT code, 55 runs (105 atoms): 16 to 755 s each on 16 vCPUs (AMD EPYC).", "a batch of r²SCAN single points in our DFT code, 6 runs (105 atoms): 10 to 14 s each on 16 vCPUs (AMD EPYC).", "a batch of HSE06 relaxations in our DFT code, 28 runs (105 atoms): 92 to 2,874 s each on 16 vCPUs (AMD EPYC).", "a batch of HSE06 single points in our DFT code, 11 runs (105 atoms): 35 to 385 s each on 16 vCPUs (AMD EPYC)."]}